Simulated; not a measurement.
{"material": "amorphous SiO₂/largely crystalline HfO₂ with an oxide layer of 75% Mg and 25% La", "family": "dipole layers between amorphous silica and largely crystalline hafnia", "design": {"dopant": "La", "codopant": "Mg", "share": 75}, "added_cations_1e14_per_cm2": {"La": 1.81, "Mg": 5.44}, "method": "Learned potentials made this structure. NEP89 quenched the two films, and PET-MAD relaxed them, and then, with every mass set to 25 u, melted the middle of the stack at 5000 K, held it at 3200 K for 4.5 ps, cooled it to 1400 K in 9 ps and then to 100 K, and relaxed it. r²SCAN at 500 eV (PAW, Γ point, dipole correction) then relaxed it for up to 12 steps, towards 0.12 eV/Å. Atoms tagged 0 stayed where the potentials put them, and those tagged 2 moved as one body. The undoped stacks' and crystalline oxides' values were calculated beforehand in the DFT code, with the same PAW files. A threshold shift is the vacuum step of a blank, which is the same stack with a layer of HfO₂, less this stack's.", "check_against_measurements": "This method missed its check: for six elements, differences between mean shifts were 0.32 V off, where 0.25 was allowed and predicting no change gives 0.44. That supports a large change's direction, and not its size. The other quantities are unchecked.", "limits": "There is no silicon channel, gate metal or fixed charge, and the layer was put at the interface by hand. The potentials have no explicit long-range electrostatics. PET-MAD's energies favour large dipoles more than r²SCAN's do, so it probably exaggerates differences between layers. The slab's free faces can set its gap. The melt's height is fixed by an assumed volume for each oxide, which the added thickness mostly repeats.", "note": "This is one small glass. Its step scatters from glass to glass by 0.6 to 1.2 V, depending on the layer, so only the mean of many is a prediction. A state's shares are as the DFT code divides it among the atoms, and another division would give other shares.", "zero_of_the_shifts": "The blank only adds HfO₂ to HfO₂, which should shift nothing, yet its vacuum step lies 0.26 ± 0.05 V from that of the stack with no layer, for an unknown cause. So the zero of these shifts is unsure by about that much, and those from the blank were mostly more negative than the measured ones.", "threshold_shift_of_all_cells_V": {"mean": -0.414, "standard_error": 0.083, "cells": 127, "mean_from_the_stack_with_no_layer": -0.152}, "r2SCAN": {"vacuum_step_hafnia_less_silica_eV": -0.458, "slab_gap_eV": 4.219, "highest_filled_state_shares": {"O": 0.96, "Si": 0.0, "Hf": 0.04, "Mg": 0.0, "La": 0.0}, "lowest_empty_state_shares": {"O": 0.44, "Si": 0.01, "Hf": 0.49, "Mg": 0.02, "La": 0.03}, "threshold_shift_V": -0.772, "largest_force_left_eV_per_angstrom": 0.096, "dopants": {"La": {"effective_coordination_number": 4.77, "oxygen_bond_angstrom": 2.429, "share_of_its_oxygens_on_Si": 0.17, "share_of_its_oxygens_on_Hf": 0.92}, "Mg": {"effective_coordination_number": 3.99, "oxygen_bond_angstrom": 2.041, "share_of_its_oxygens_on_Si": 0.59, "share_of_its_oxygens_on_Hf": 0.59}}, "Si_O_Si_bridges": 40, "oxygens_on_one_Si": 16, "O_O_bonds": 0}, "structure_from_the_learned_potentials": {"cell_angstrom": [10.5, 10.5, 29.0], "elements": "O Si O O Si Si O O O O O Si O Si O Si O O Si O O O O Si Si O Si O Si O Si O O O Si Si O O Si O O O Si O Si O Si Si Si O O O Si Si O O O Si O O O O O O O Si O O O O O O O O O Hf Hf O O O O O O O O Hf O O O O O O O Hf O O O O O O Hf Hf O O O O Hf O Hf Hf O O O Hf Hf O O O O Hf O O O Hf O Hf O O O Hf Hf Hf O Hf O Hf O Hf Hf Hf Hf O O Hf O Mg O Mg Mg O La La Mg O Mg O O O Mg O O", "tags": "10000011001001100010110110111100101010111001000100110000111000100000101021221112222212211222121221111221111112211112122111212222222222111122111111111111111111111", "positions_angstrom": [[8.336, 9.551, 9.953], [5.124, 1.172, 6.52], [5.323, 3.706, 8.858], [8.865, 1.651, 6.223], [7.66, 2.62, 6.742], [10.136, 1.412, 7.193], [10.232, 3.516, 13.097], [3.892, 0.432, 10.615], [8.237, 4.099, 6.49], [4.528, 6.225, 8.864], [10.368, 0.868, 15.174], [8.641, 9.618, 8.35], [7.549, 8.554, 5.499], [3.752, 2.666, 13.35], [2.606, 2.963, 12.28], [0.167, 6.698, 8.884], [8.772, 8.165, 7.648], [3.753, 8.69, 9.325], [2.86, 9.983, 9.746], [9.89, 0.076, 8.072], [9.054, 5.734, 12.381], [4.854, 1.556, 12.787], [0.75, 8.021, 8.088], [9.039, 0.03, 14.647], [3.541, 8.381, 14.286], [2.434, 0.303, 8.384], [7.15, 8.871, 10.885], [8.984, 0.169, 13.011], [2.129, 4.15, 11.259], [3.371, 4.354, 10.249], [5.025, 7.752, 8.909], [9.002, 6.321, 5.68], [6.238, 1.746, 10.583], [10.246, 2.674, 8.222], [8.997, 4.118, 12.281], [6.013, 2.256, 9.055], [2.1, 9.029, 14.603], [3.163, 4.462, 7.461], [10.161, 2.702, 9.921], [0.03, 8.157, 12.516], [6.249, 9.992, 11.662], [3.552, 1.296, 6.14], [1.809, 5.321, 7.159], [3.121, 2.057, 14.717], [9.44, 5.14, 6.708], [1.423, 5.681, 8.712], [2.34, 0.419, 6.774], [9.439, 7.2, 11.847], [8.935, 7.883, 6.04], [7.305, 10.165, 7.626], [1.687, 9.471, 10.732], [7.659, 3.36, 12.857], [4.047, 4.688, 8.853], [1.264, 8.144, 6.539], [5.156, 1.198, 8.158], [0.493, 4.634, 6.438], [6.202, 7.95, 9.983], [5.219, 0.742, 11.44], [9.916, 1.28, 10.658], [9.471, 5.82, 8.186], [0.996, 1.225, 6.368], [10.416, 8.448, 5.635], [9.443, 9.052, 15.33], [2.024, 6.709, 6.292], [6.22, 2.295, 6.03], [6.49, 9.203, 6.577], [7.465, 2.416, 8.346], [5.609, 8.139, 7.433], [10.189, 7.036, 10.361], [2.268, 9.375, 6.252], [0.993, 3.483, 10.346], [5.518, 10.246, 5.843], [4.473, 5.032, 23.451], [3.759, 5.345, 17.722], [6.958, 10.28, 21.684], [8.433, 3.281, 23.071], [4.788, 6.864, 17.102], [8.718, 8.227, 18.717], [8.478, 4.98, 18.905], [1.708, 3.278, 21.685], [4.476, 8.53, 23.448], [6.955, 3.282, 21.688], [9.68, 3.289, 21.483], [4.476, 1.531, 23.448], [6.448, 3.198, 18.032], [5.843, 5.032, 21.978], [4.433, 10.283, 21.491], [5.736, 4.961, 15.953], [7.656, 0.484, 15.349], [1.708, 6.778, 21.687], [2.033, 1.526, 23.498], [9.728, 1.533, 23.437], [0.454, 3.064, 17.683], [0.594, 5.028, 21.97], [5.436, 2.235, 15.702], [7.287, 8.532, 23.499], [2.033, 5.025, 23.5], [2.964, 0.327, 19.309], [3.418, 7.556, 12.906], [5.512, 1.483, 19.856], [3.927, 3.884, 16.152], [0.598, 8.527, 21.968], [4.429, 6.783, 21.493], [5.849, 5.103, 19.877], [5.414, 0.184, 17.387], [8.248, 0.793, 18.488], [7.111, 1.474, 17.008], [0.689, 4.986, 19.825], [0.858, 9.621, 16.022], [0.598, 1.527, 21.967], [7.288, 1.53, 23.498], [0.341, 10.479, 17.844], [0.334, 1.624, 19.845], [9.601, 10.024, 19.315], [4.96, 3.345, 19.31], [2.033, 8.529, 23.499], [1.91, 5.534, 12.055], [6.957, 6.78, 21.689], [1.71, 10.278, 21.682], [7.53, 4.792, 17.039], [0.596, 8.656, 19.909], [8.052, 3.121, 15.989], [9.726, 5.033, 23.444], [1.743, 1.427, 18.268], [9.728, 8.529, 23.439], [8.434, 6.779, 23.072], [4.428, 3.286, 21.493], [9.681, 6.782, 21.483], [7.286, 5.03, 23.502], [3.178, 3.277, 23.077], [8.434, 10.279, 23.069], [5.845, 1.53, 21.977], [9.684, 10.281, 21.483], [3.18, 10.277, 23.075], [6.107, 8.474, 19.868], [9.967, 3.6, 19.338], [2.331, 4.628, 15.282], [7.423, 6.923, 19.519], [3.18, 6.777, 23.077], [5.846, 8.531, 21.976], [4.735, 10.066, 19.251], [0.746, 7.867, 17.032], [3.49, 2.76, 17.885], [4.238, 0.589, 15.716], [3.953, 7.16, 15.318], [1.812, 7.622, 11.788], [7.99, 7.944, 11.869], [3.134, 5.66, 13.714], [8.275, 1.629, 11.856], [6.749, 6.734, 17.63], [1.782, 7.061, 18.913], [0.051, 3.554, 15.327], [6.482, 3.476, 14.452], [4.613, 9.585, 14.5], [10.461, 10.105, 11.661], [8.967, 3.599, 10.677], [3.938, 8.256, 18.233], [9.088, 5.631, 16.158], [9.328, 7.513, 16.683], [4.533, 4.031, 13.787], [2.476, 0.383, 16.612]]}, "structure_after_r2SCAN": {"cell_angstrom": [10.5, 10.5, 29.0], "elements": "O Si O O Si Si O O O O O Si O Si O Si O O Si O O O O Si Si O Si O Si O Si O O O Si Si O O Si O O O Si O Si O Si Si Si O O O Si Si O O O Si O O O O O O O Si O O O O O O O O O Hf Hf O O O O O O O O Hf O O O O O O O Hf O O O O O O Hf Hf O O O O Hf O Hf Hf O O O Hf Hf O O O O Hf O O O Hf O Hf O O O Hf Hf Hf O Hf O Hf O Hf Hf Hf Hf O O Hf O Mg O Mg Mg O La La Mg O Mg O O O Mg O O", "tags": "10000011001001100010110110111100101010111001000100110000111000100000101021221112222212211222121221111221111112211112122111212222222222111122111111111111111111111", "positions_angstrom": [[8.351, 9.546, 9.95], [5.124, 1.172, 6.52], [5.323, 3.706, 8.858], [8.865, 1.651, 6.223], [7.66, 2.62, 6.742], [10.136, 1.412, 7.193], [10.354, 3.512, 12.881], [3.922, 0.444, 10.595], [8.237, 4.099, 6.49], [4.528, 6.225, 8.864], [10.696, 0.882, 14.88], [8.641, 9.618, 8.35], [7.549, 8.554, 5.499], [3.899, 2.757, 13.283], [2.671, 3.01, 12.302], [0.167, 6.698, 8.884], [8.772, 8.165, 7.648], [3.753, 8.69, 9.325], [2.889, 9.995, 9.737], [9.89, 0.076, 8.072], [9.124, 5.763, 12.404], [4.895, 1.526, 12.776], [0.75, 8.021, 8.088], [9.314, 0.056, 14.509], [3.853, 8.44, 14.021], [2.434, 0.303, 8.384], [7.174, 8.85, 10.881], [9.104, 0.135, 12.891], [2.162, 4.181, 11.268], [3.416, 4.379, 10.269], [5.025, 7.752, 8.909], [9.002, 6.321, 5.68], [6.248, 1.747, 10.572], [10.246, 2.674, 8.222], [9.103, 4.164, 12.142], [6.013, 2.256, 9.055], [2.377, 9.072, 14.229], [3.163, 4.462, 7.461], [10.219, 2.76, 9.889], [0.085, 8.184, 12.465], [6.278, 9.983, 11.636], [3.552, 1.296, 6.14], [1.809, 5.321, 7.159], [3.367, 2.237, 14.725], [9.44, 5.14, 6.708], [1.423, 5.681, 8.712], [2.34, 0.419, 6.774], [9.478, 7.226, 11.84], [8.935, 7.883, 6.04], [7.305, 10.165, 7.626], [1.722, 9.503, 10.724], [7.776, 3.374, 12.677], [4.047, 4.688, 8.853], [1.264, 8.144, 6.539], [5.156, 1.198, 8.158], [0.493, 4.634, 6.438], [6.217, 7.948, 9.968], [5.254, 0.724, 11.418], [9.921, 1.347, 10.61], [9.471, 5.82, 8.186], [0.996, 1.225, 6.368], [10.416, 8.448, 5.635], [9.749, 9.099, 15.173], [2.024, 6.709, 6.292], [6.22, 2.295, 6.03], [6.49, 9.203, 6.577], [7.465, 2.416, 8.346], [5.609, 8.139, 7.433], [10.14, 7.054, 10.329], [2.268, 9.375, 6.252], [1.106, 3.451, 10.303], [5.518, 10.246, 5.843], [4.924, 5.187, 23.166], [4.211, 5.453, 17.541], [7.408, 10.436, 21.399], [8.883, 3.437, 22.786], [5.2, 6.955, 16.808], [9.136, 8.342, 18.462], [8.903, 5.078, 18.619], [2.158, 3.433, 21.4], [4.926, 8.685, 23.163], [7.405, 3.438, 21.403], [10.131, 3.445, 21.198], [4.926, 1.686, 23.163], [6.789, 3.38, 17.765], [6.293, 5.187, 21.693], [4.884, 10.438, 21.206], [6.091, 5.095, 15.679], [7.974, 0.561, 15.24], [2.158, 6.933, 21.402], [2.484, 1.681, 23.213], [10.178, 1.688, 23.152], [0.855, 3.158, 17.382], [1.045, 5.184, 21.685], [5.767, 2.365, 15.473], [7.738, 8.688, 23.214], [2.483, 5.181, 23.215], [3.363, 0.404, 19.021], [3.728, 7.602, 12.64], [5.92, 1.643, 19.562], [4.256, 3.989, 15.966], [1.048, 8.682, 21.683], [4.88, 6.939, 21.208], [6.297, 5.27, 19.6], [5.788, 0.317, 17.13], [8.666, 0.965, 18.27], [7.468, 1.62, 16.843], [1.141, 5.112, 19.529], [1.223, 9.701, 15.744], [1.048, 1.683, 21.682], [7.739, 1.686, 23.213], [0.708, 10.592, 17.548], [0.796, 1.761, 19.559], [10.01, 10.135, 19.046], [5.331, 3.52, 19.064], [2.484, 8.684, 23.214], [1.975, 5.588, 12.044], [7.407, 6.936, 21.404], [2.161, 10.434, 21.397], [7.916, 4.919, 16.786], [1.039, 8.815, 19.624], [8.401, 3.234, 15.764], [10.177, 5.189, 23.159], [2.15, 1.495, 17.972], [10.178, 8.685, 23.154], [8.884, 6.935, 22.787], [4.878, 3.442, 21.208], [10.131, 6.937, 21.198], [7.736, 5.186, 23.216], [3.629, 3.432, 22.792], [8.884, 10.435, 22.784], [6.296, 1.686, 21.692], [10.134, 10.437, 21.198], [3.631, 10.432, 22.79], [6.538, 8.624, 19.588], [10.413, 3.72, 19.055], [2.657, 4.777, 15.13], [7.816, 7.047, 19.251], [3.63, 6.932, 22.792], [6.296, 8.687, 21.691], [5.151, 10.205, 18.993], [1.161, 7.945, 16.745], [3.842, 2.871, 17.679], [4.636, 0.677, 15.469], [4.243, 7.225, 15.064], [1.917, 7.717, 11.849], [8.005, 7.932, 11.878], [3.45, 5.762, 13.547], [8.371, 1.624, 11.862], [7.154, 6.867, 17.347], [2.232, 7.194, 18.644], [0.395, 3.724, 15.095], [6.728, 3.637, 14.281], [4.932, 9.624, 14.276], [10.519, 10.135, 11.564], [9.082, 3.779, 10.521], [4.392, 8.353, 17.946], [9.507, 5.706, 15.902], [9.732, 7.584, 16.467], [4.761, 4.106, 13.563], [2.894, 0.346, 16.352]]}, "run_times": ["melt and quench of 2 cells with the learned potential PET-MAD, 64 runs (161 atoms): 1,964 to 5,217 s each on 4 vCPUs (AMD EPYC, Intel Xeon).", "r²SCAN relaxation, 127 runs (161 atoms): 102 to 968 s each on 16 vCPUs (AMD EPYC, Intel Xeon).", "HSE06 single point, 4 runs (161 atoms): 380 to 702 s each on 16 vCPUs (AMD EPYC, Intel Xeon)."]}